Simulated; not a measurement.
{"material": "amorphous GaScO₃ on InAs", "family": "amorphous insulators on silicon, germanium and other cubic channels", "design": {"channel": "InAs", "host": "Sc", "guest": "Ga", "share": 0.5, "nitrogen": 0}, "what": "one periodic stack of amorphous GaScO₃ and InAs(001), with two interfaces", "formula": "Ga34In48Sc34As40O114", "method": "A stack is periodic, with two abrupt interfaces on InAs(001), and has no native oxide, interlayer, hydrogen or fixed charge. Both of the channel's faces end in In. The insulator has just enough extra anions to take the electrons of the faces' cut bonds. The insulator was melted and quenched between the faces by the learned potential PET-MAD, with every mass set to 25 u, under restraints that keep the channel whole, its back bonds free of anions, the anions apart and the film unpolarised. Then r²SCAN relaxed it for up to about eight steps at one k-point, with the channel's inner planes held, and lined up the two sides by the potentials at their atoms. The insulator's edges are medians over 6 cells of the glass alone, which PET-MAD quenched and r²SCAN relaxed. They are from PBE0 with 1/ε∞ of exact exchange, in one snapshot of PET-MAD's zero-point and 300 K vibrations. The channel's edges are HSE06's at r²SCAN's lattice, with the valence edge raised as spin–orbit coupling raises r²SCAN's. The code is our DFT code, but for the channel's lattice and spin–orbit shift and the glass's ε∞, which are VASP's.", "check_against_measurements": {"summary": "This method failed its check, against internal photoemission from one group on 12 channels and photoemission from seven groups on silicon. Between channels, a change in the insulator's conduction edge over the channel's valence edge was 0.68 eV off (root mean square), where 0.5 was allowed and predicting no change gives 0.70. A change of insulator was 0.69 eV off for electrons, against 0.64, and 0.87 for holes, against 0.92. Without silica, both were about twice as far off as predicting no change. Against internal photoemission, the conduction edges of insulators other than silica lay 0.5 eV too low on silicon, on average, and 0.5 eV too high on germanium. Barriers for holes were 0.7 eV too high on average, and Al₂O₃'s and HfO₂'s on silicon 0.9 to 2.3 eV too high. Nine of the alloy channels weren't compared, SiGe among them. The channel's gap, which the barrier for electrons subtracts, is unchecked, as are the density, the permittivity and the bonds.", "properties": {}}, "caveats": ["The potential feels no long-range field, and it sets where the ions near the interface end up, and so the interface's dipole. Melting eight pairs again in r²SCAN moved their mean barriers by up to 0.7 eV, and the standard errors leave that out.", "A stack has a gap if r²SCAN gives it over 0.3 eV at its one k-point. The others are averaged in, and the mean is unsound if they are the majority.", "By our own rule, a cell is partly crystallised if its cations' strongest Bragg peak is over half a perfect crystal's. Glassy ones have 0.15 to 0.4 of it, and some lie between.", "The hybrid's gaps of these glasses can miss those of real films by about 2 eV either way. Silica's is 9.9 eV against a measured 8.9 (Afanas'ev and Stesmans, 2000)."], "this_stack": {"electron_barrier_ev": 2.211, "hole_barrier_ev": 2.982, "r2scan_gap_at_one_k_point_ev": 1.166}, "mean_of_all_stacks": {"electron_barrier_ev": 2.528, "hole_barrier_ev": 2.666, "percent_with_a_gap": 100.0}, "partly_crystallised": false, "strongest_bragg_peak_of_the_cations": 0.172, "mean_atom_of_the_channel_faces": {"bonds_to_insulator_anions": 2.375, "bonds_to_insulator_cations": 0.312, "bonds_along_the_face": 0.125, "share_with_under_four_bonds": 0.062}, "largest_force_left_ev_angstrom": 0.107, "quench_ps": 13.8, "structure_from_learned_potential": {"lattice_angstrom": [[12.219, 0.0, 0.0], [0.0, 12.219, 0.0], [0.0, 0.0, 34.008]], "sites_fractional": [["In", 0.0378, 0.056, 0.4568], ["In", 0.2356, 0.2671, 0.4549], ["In", 0.9585, 0.4713, 0.4447], ["In", 0.2581, 0.7816, 0.4533], ["In", 0.4729, 0.9788, 0.4388], ["In", 0.7704, 0.2986, 0.4547], ["In", 0.4858, 0.4766, 0.4474], ["In", 0.7718, 0.739, 0.4557], ["As", 0.1225, 0.3784, 0.4025], ["As", 0.3679, 0.1366, 0.4052], ["As", 0.1208, 0.8911, 0.4088], ["As", 0.3732, 0.6325, 0.4102], ["As", 0.625, 0.3705, 0.4026], ["As", 0.875, 0.1338, 0.4094], ["As", 0.639, 0.8703, 0.4095], ["As", 0.8764, 0.6296, 0.401], ["In", 0.999, 0.2469, 0.3601], ["In", 0.25, 0.0028, 0.3598], ["In", 0.0071, 0.7587, 0.3597], ["In", 0.2518, 0.503, 0.3606], ["In", 0.4996, 0.2459, 0.3584], ["In", 0.7589, 0.0052, 0.362], ["In", 0.5039, 0.7496, 0.3615], ["In", 0.748, 0.5002, 0.3584], ["As", 0.125, 0.125, 0.3144], ["As", 0.375, 0.375, 0.3144], ["As", 0.125, 0.625, 0.3144], ["As", 0.375, 0.875, 0.3144], ["As", 0.625, 0.125, 0.3144], ["As", 0.875, 0.375, 0.3144], ["As", 0.625, 0.625, 0.3144], ["As", 0.875, 0.875, 0.3144], ["In", 0.0, 0.0, 0.2695], ["In", 0.25, 0.25, 0.2695], ["In", 0.0, 0.5, 0.2695], ["In", 0.25, 0.75, 0.2695], ["In", 0.5, 0.0, 0.2695], ["In", 0.75, 0.25, 0.2695], ["In", 0.5, 0.5, 0.2695], ["In", 0.75, 0.75, 0.2695], ["As", 0.125, 0.375, 0.2246], ["As", 0.375, 0.125, 0.2246], ["As", 0.125, 0.875, 0.2246], ["As", 0.375, 0.625, 0.2246], ["As", 0.625, 0.375, 0.2246], ["As", 0.875, 0.125, 0.2246], ["As", 0.625, 0.875, 0.2246], ["As", 0.875, 0.625, 0.2246], ["In", 0.0, 0.25, 0.1796], ["In", 0.25, 0.0, 0.1796], ["In", 0.0, 0.75, 0.1796], ["In", 0.25, 0.5, 0.1796], ["In", 0.5, 0.25, 0.1796], ["In", 0.75, 0.0, 0.1796], ["In", 0.5, 0.75, 0.1796], ["In", 0.75, 0.5, 0.1796], ["As", 0.125, 0.125, 0.1347], ["As", 0.375, 0.375, 0.1347], ["As", 0.125, 0.625, 0.1347], ["As", 0.375, 0.875, 0.1347], ["As", 0.625, 0.125, 0.1347], ["As", 0.875, 0.375, 0.1347], ["As", 0.625, 0.625, 0.1347], ["As", 0.875, 0.875, 0.1347], ["In", 0.9938, 0.0026, 0.0915], ["In", 0.2553, 0.2536, 0.087], ["In", 0.003, 0.4989, 0.0886], ["In", 0.2534, 0.7472, 0.0896], ["In", 0.4969, 0.005, 0.0874], ["In", 0.7502, 0.2514, 0.088], ["In", 0.5013, 0.4967, 0.0897], ["In", 0.7543, 0.7531, 0.0877], ["As", 0.1398, 0.3902, 0.0414], ["As", 0.3889, 0.1418, 0.0377], ["As", 0.1148, 0.8724, 0.0492], ["As", 0.3785, 0.6198, 0.0459], ["As", 0.6249, 0.3772, 0.0426], ["As", 0.8882, 0.1349, 0.0441], ["As", 0.6297, 0.8823, 0.0408], ["As", 0.8874, 0.631, 0.0426], ["In", 0.0183, 0.2656, 0.9977], ["In", 0.2223, 0.0265, 0.0137], ["In", 0.0324, 0.7314, 0.9957], ["In", 0.2586, 0.5118, 0.9898], ["In", 0.5109, 0.2867, 0.9838], ["In", 0.738, 0.0396, 0.0022], ["In", 0.5236, 0.7233, 0.0039], ["In", 0.7558, 0.5066, 0.0018], ["O", 0.2178, 0.5923, 0.8421], ["O", 0.8088, 0.9225, 0.5447], ["Ga", 0.5297, 0.2743, 0.7219], ["O", 0.2169, 0.9268, 0.961], ["Ga", 0.9055, 0.0072, 0.8849], ["Sc", 0.9421, 0.036, 0.5727], ["O", 0.246, 0.1326, 0.7369], ["O", 0.9393, 0.3245, 0.6697], ["Ga", 0.9332, 0.5325, 0.5696], ["O", 0.07, 0.7503, 0.8498], ["Sc", 0.8107, 0.3141, 0.7062], ["O", 0.0432, 0.5421, 0.7107], ["O", 0.1779, 0.4312, 0.7834], ["Sc", 0.4581, 0.1283, 0.5741], ["O", 0.8342, 0.044, 0.9313], ["O", 0.9592, 0.7879, 0.7628], ["O", 0.7822, 0.5019, 0.9365], ["Ga", 0.2668, 0.8742, 0.6911], ["Ga", 0.9923, 0.7927, 0.8939], ["Ga", 0.2989, 0.187, 0.8631], ["Sc", 0.9949, 0.9501, 0.675], ["Sc", 0.9742, 0.3847, 0.7985], ["O", 0.7163, 0.3468, 0.5817], ["O", 0.1941, 0.6796, 0.9823], ["O", 0.2626, 0.3032, 0.893], ["Ga", 0.7923, 0.5809, 0.6376], ["Ga", 0.53, 0.5834, 0.6551], ["O", 0.6172, 0.339, 0.8377], ["Ga", 0.2973, 0.4905, 0.8158], ["O", 0.5237, 0.9753, 0.5457], ["O", 0.396, 0.9623, 0.7093], ["O", 0.061, 0.5384, 0.4869], ["O", 0.6452, 0.1329, 0.7966], ["O", 0.7768, 0.6754, 0.7597], ["Sc", 0.3117, 0.4766, 0.5985], ["Sc", 0.7855, 0.7491, 0.5527], ["Sc", 0.1843, 0.2581, 0.7684], ["Ga", 0.0877, 0.8595, 0.7765], ["Sc", 0.5712, 0.3841, 0.6101], ["O", 0.3717, 0.3637, 0.4717], ["O", 0.9911, 0.4035, 0.5512], ["Ga", 0.4946, 0.1522, 0.7994], ["Ga", 0.2701, 0.786, 0.9556], ["Ga", 0.6722, 0.9667, 0.5601], ["O", 0.7959, 0.1987, 0.7465], ["O", 0.8681, 0.3609, 0.9923], ["Ga", 0.424, 0.0984, 0.6779], ["O", 0.1167, 0.13, 0.9777], ["O", 0.14, 0.2924, 0.5112], ["Sc", 0.787, 0.5857, 0.8095], ["Sc", 0.4054, 0.6373, 0.7365], ["O", 0.4542, 0.4292, 0.5731], ["Sc", 0.951, 0.2534, 0.5214], ["Ga", 0.6908, 0.2261, 0.5506], ["O", 0.2261, 0.4884, 0.9272], ["O", 0.0232, 0.3398, 0.936], ["Ga", 0.3325, 0.7194, 0.6384], ["O", 0.8567, 0.9931, 0.745], ["O", 0.1598, 0.7436, 0.5013], ["O", 0.4775, 0.6953, 0.626], ["O", 0.6887, 0.1019, 0.5842], ["O", 0.618, 0.7632, 0.9088], ["O", 0.9075, 0.195, 0.5797], ["Sc", 0.7094, 0.0603, 0.7259], ["O", 0.648, 0.3676, 0.7216], ["Ga", 0.9425, 0.2603, 0.8715], ["Sc", 0.3136, 0.3897, 0.6817], ["O", 0.9987, 0.0935, 0.5156], ["O", 0.8438, 0.0542, 0.8361], ["O", 0.3981, 0.4162, 0.846], ["Sc", 0.5153, 0.8653, 0.6254], ["O", 0.4919, 0.5733, 0.9056], ["O", 0.0352, 0.6431, 0.5591], ["Ga", 0.8756, 0.3872, 0.94], ["O", 0.2129, 0.899, 0.8137], ["O", 0.908, 0.9479, 0.6255], ["O", 0.4456, 0.1772, 0.8502], ["O", 0.441, 0.0118, 0.7912], ["Sc", 0.4542, 0.7326, 0.9019], ["Ga", 0.1201, 0.4377, 0.5238], ["O", 0.8102, 0.7149, 0.6146], ["O", 0.0484, 0.9384, 0.8924], ["O", 0.0408, 0.0965, 0.6849], ["O", 0.232, 0.1505, 0.8141], ["O", 0.4217, 0.7782, 0.9589], ["Ga", 0.7202, 0.8008, 0.8719], ["O", 0.1479, 0.6734, 0.7732], ["O", 0.5125, 0.3124, 0.9208], ["O", 0.3203, 0.7308, 0.6931], ["O", 0.798, 0.5749, 0.551], ["O", 0.9049, 0.4861, 0.6206], ["O", 0.896, 0.7497, 0.5], ["O", 0.3924, 0.4112, 0.9716], ["O", 0.4236, 0.781, 0.8433], ["Sc", 0.2536, 0.762, 0.8473], ["Ga", 0.7412, 0.1594, 0.9254], ["O", 0.3417, 0.8709, 0.6331], ["Sc", 0.5116, 0.8662, 0.8064], ["Sc", 0.8512, 0.3084, 0.6164], ["Sc", 0.6839, 0.5322, 0.7318], ["O", 0.4305, 0.4677, 0.6476], ["Ga", 0.0239, 0.6784, 0.5053], ["O", 0.4067, 0.2578, 0.6915], ["Ga", 0.1373, 0.3855, 0.9034], ["Sc", 0.4441, 0.3411, 0.5246], ["O", 0.5978, 0.8315, 0.6734], ["O", 0.5335, 0.2298, 0.6181], ["O", 0.1436, 0.897, 0.6575], ["O", 0.5015, 0.036, 0.6342], ["Ga", 0.5307, 0.8713, 0.7187], ["Sc", 0.9174, 0.659, 0.7226], ["O", 0.6812, 0.6928, 0.505], ["Sc", 0.129, 0.0291, 0.8425], ["O", 0.9759, 0.7309, 0.9402], ["O", 0.7397, 0.2496, 0.656], ["Sc", 0.6542, 0.5995, 0.9189], ["O", 0.5444, 0.5956, 0.7091], ["O", 0.6354, 0.6193, 0.9768], ["O", 0.5483, 0.2177, 0.5334], ["O", 0.7832, 0.224, 0.5093], ["O", 0.2781, 0.105, 0.6544], ["Ga", 0.703, 0.5371, 0.5088], ["O", 0.1667, 0.3123, 0.7045], ["O", 0.6586, 0.9066, 0.749], ["O", 0.8619, 0.2824, 0.8237], ["O", 0.1873, 0.9005, 0.7371], ["O", 0.0397, 0.0021, 0.7936], ["Ga", 0.1641, 0.5471, 0.7435], ["O", 0.3775, 0.892, 0.4789], ["O", 0.5703, 0.464, 0.5014], ["O", 0.4812, 0.2891, 0.7742], ["O", 0.043, 0.3709, 0.8582], ["O", 0.8573, 0.8566, 0.8784], ["Sc", 0.0647, 0.418, 0.6698], ["Ga", 0.0788, 0.626, 0.8203], ["Sc", 0.9182, 0.1079, 0.7825], ["O", 0.739, 0.6543, 0.8575], ["O", 0.6588, 0.8536, 0.596], ["O", 0.2903, 0.5205, 0.7166], ["O", 0.0148, 0.13, 0.8768], ["Ga", 0.6957, 0.0492, 0.8383], ["O", 0.2064, 0.4067, 0.6364], ["Ga", 0.5145, 0.4284, 0.8092], ["Sc", 0.2263, 0.989, 0.6148], ["Sc", 0.1991, 0.1344, 0.536], ["O", 0.8641, 0.8073, 0.6941], ["O", 0.34, 0.7754, 0.5533], ["Sc", 0.7695, 0.863, 0.6449], ["O", 0.2501, 0.6277, 0.6106], ["O", 0.722, 0.022, 0.6685], ["O", 0.5588, 0.1279, 0.7107], ["O", 0.8242, 0.2773, 0.9062], ["O", 0.1975, 0.106, 0.4766], ["Sc", 0.2869, 0.0043, 0.7682], ["O", 0.6488, 0.9041, 0.8391], ["Ga", 0.6455, 0.1299, 0.6386], ["O", 0.9535, 0.5518, 0.81], ["O", 0.1086, 0.0518, 0.5813], ["Sc", 0.386, 0.4316, 0.9122], ["O", 0.9429, 0.3113, 0.4656], ["O", 0.8072, 0.565, 0.6922], ["Sc", 0.7265, 0.3107, 0.7911], ["Sc", 0.1375, 0.0391, 0.9298], ["O", 0.2376, 0.5092, 0.5451], ["O", 0.3376, 0.2265, 0.5501], ["O", 0.837, 0.4164, 0.7611], ["O", 0.3167, 0.0169, 0.5613], ["Sc", 0.2149, 0.6755, 0.5542], ["Ga", 0.1715, 0.1594, 0.6898], ["Ga", 0.3893, 0.9029, 0.5339], ["O", 0.2809, 0.7635, 0.9021], ["O", 0.0293, 0.2415, 0.7742], ["Ga", 0.8141, 0.8466, 0.7465], ["O", 0.4673, 0.7837, 0.7573], ["O", 0.6529, 0.5197, 0.6345], ["O", 0.6514, 0.1304, 0.8822], ["O", 0.2418, 0.0644, 0.8869], ["O", 0.4149, 0.5334, 0.7837], ["Ga", 0.559, 0.2511, 0.876], ["O", 0.7903, 0.4744, 0.4705], ["O", 0.651, 0.494, 0.7905], ["O", 0.6556, 0.1615, 0.9696]]}, "structure_after_r2scan": {"lattice_angstrom": [[12.219, 0.0, 0.0], [0.0, 12.219, 0.0], [0.0, 0.0, 34.008]], "sites_fractional": [["In", 0.0286, 0.0503, 0.4565], ["In", 0.2259, 0.2609, 0.455], ["In", 0.9501, 0.4675, 0.4443], ["In", 0.2486, 0.7759, 0.4535], ["In", 0.4669, 0.9753, 0.4412], ["In", 0.7622, 0.2955, 0.4545], ["In", 0.4769, 0.4718, 0.4473], ["In", 0.7624, 0.7345, 0.4551], ["As", 0.1169, 0.3763, 0.4028], ["As", 0.3645, 0.1328, 0.4063], ["As", 0.1147, 0.8879, 0.4086], ["As", 0.3677, 0.6301, 0.4107], ["As", 0.6185, 0.3685, 0.4025], ["As", 0.8693, 0.1314, 0.4094], ["As", 0.6334, 0.8703, 0.4104], ["As", 0.8713, 0.6272, 0.401], ["In", 0.9959, 0.2439, 0.3602], ["In", 0.2473, 0.9995, 0.3603], ["In", 0.0037, 0.7548, 0.3598], ["In", 0.2486, 0.5001, 0.361], ["In", 0.4954, 0.2418, 0.3586], ["In", 0.7556, 0.003, 0.3618], ["In", 0.5003, 0.7475, 0.3621], ["In", 0.7444, 0.4971, 0.3586], ["As", 0.125, 0.125, 0.3144], ["As", 0.375, 0.375, 0.3144], ["As", 0.125, 0.625, 0.3144], ["As", 0.375, 0.875, 0.3144], ["As", 0.625, 0.125, 0.3144], ["As", 0.875, 0.375, 0.3144], ["As", 0.625, 0.625, 0.3144], ["As", 0.875, 0.875, 0.3144], ["In", 0.0, 0.0, 0.2695], ["In", 0.25, 0.25, 0.2695], ["In", 0.0, 0.5, 0.2695], ["In", 0.25, 0.75, 0.2695], ["In", 0.5, 0.0, 0.2695], ["In", 0.75, 0.25, 0.2695], ["In", 0.5, 0.5, 0.2695], ["In", 0.75, 0.75, 0.2695], ["As", 0.125, 0.375, 0.2246], ["As", 0.375, 0.125, 0.2246], ["As", 0.125, 0.875, 0.2246], ["As", 0.375, 0.625, 0.2246], ["As", 0.625, 0.375, 0.2246], ["As", 0.875, 0.125, 0.2246], ["As", 0.625, 0.875, 0.2246], ["As", 0.875, 0.625, 0.2246], ["In", 0.0, 0.25, 0.1796], ["In", 0.25, 0.0, 0.1796], ["In", 0.0, 0.75, 0.1796], ["In", 0.25, 0.5, 0.1796], ["In", 0.5, 0.25, 0.1796], ["In", 0.75, 0.0, 0.1796], ["In", 0.5, 0.75, 0.1796], ["In", 0.75, 0.5, 0.1796], ["As", 0.125, 0.125, 0.1347], ["As", 0.375, 0.375, 0.1347], ["As", 0.125, 0.625, 0.1347], ["As", 0.375, 0.875, 0.1347], ["As", 0.625, 0.125, 0.1347], ["As", 0.875, 0.375, 0.1347], ["As", 0.625, 0.625, 0.1347], ["As", 0.875, 0.875, 0.1347], ["In", 0.9927, 0.0032, 0.0914], ["In", 0.2547, 0.2526, 0.0872], ["In", 0.001, 0.4988, 0.0889], ["In", 0.2526, 0.7477, 0.0897], ["In", 0.4977, 0.0036, 0.0869], ["In", 0.7484, 0.2515, 0.0873], ["In", 0.4996, 0.4974, 0.0894], ["In", 0.7511, 0.7542, 0.0881], ["As", 0.1342, 0.3856, 0.0424], ["As", 0.384, 0.1375, 0.0375], ["As", 0.1108, 0.8692, 0.0496], ["As", 0.3709, 0.6156, 0.0459], ["As", 0.617, 0.3721, 0.0425], ["As", 0.8822, 0.1303, 0.0433], ["As", 0.6272, 0.8792, 0.0394], ["As", 0.8787, 0.6265, 0.0438], ["In", 0.0094, 0.2621, 0.9988], ["In", 0.2157, 0.0241, 0.0135], ["In", 0.0217, 0.7268, 0.9981], ["In", 0.2491, 0.5045, 0.9902], ["In", 0.4997, 0.2779, 0.9848], ["In", 0.738, 0.0316, 0.9988], ["In", 0.5157, 0.7204, 0.0041], ["In", 0.7461, 0.5034, 0.0022], ["O", 0.1966, 0.5813, 0.843], ["O", 0.7947, 0.9123, 0.5454], ["Ga", 0.5132, 0.2645, 0.7221], ["O", 0.2069, 0.9201, 0.9618], ["Ga", 0.8824, 0.9966, 0.8843], ["Sc", 0.9302, 0.0281, 0.572], ["O", 0.2197, 0.1232, 0.7361], ["O", 0.9234, 0.3225, 0.6717], ["Ga", 0.9224, 0.5248, 0.5695], ["O", 0.046, 0.736, 0.8534], ["Sc", 0.7966, 0.3117, 0.7083], ["O", 0.0238, 0.5366, 0.712], ["O", 0.1578, 0.4256, 0.7834], ["Sc", 0.4456, 0.1216, 0.5727], ["O", 0.8157, 0.0361, 0.9323], ["O", 0.9339, 0.7868, 0.7625], ["O", 0.7681, 0.4932, 0.9365], ["Ga", 0.2562, 0.8722, 0.6924], ["Ga", 0.9682, 0.7837, 0.8962], ["Ga", 0.2781, 0.1757, 0.8629], ["Sc", 0.9794, 0.9655, 0.6744], ["Sc", 0.9549, 0.3746, 0.7994], ["O", 0.7037, 0.3346, 0.5853], ["O", 0.1809, 0.6711, 0.9843], ["O", 0.2452, 0.291, 0.8936], ["Ga", 0.7769, 0.5695, 0.6368], ["Ga", 0.514, 0.5765, 0.6556], ["O", 0.5967, 0.3276, 0.8387], ["Ga", 0.2783, 0.4827, 0.816], ["O", 0.5118, 0.9716, 0.5424], ["O", 0.3883, 0.9563, 0.708], ["O", 0.051, 0.5321, 0.4874], ["O", 0.6234, 0.1272, 0.798], ["O", 0.7594, 0.6431, 0.7602], ["Sc", 0.2963, 0.4709, 0.5992], ["Sc", 0.7745, 0.7386, 0.5508], ["Sc", 0.1657, 0.2526, 0.7672], ["Ga", 0.0717, 0.8441, 0.776], ["Sc", 0.5539, 0.3775, 0.61], ["O", 0.3607, 0.3606, 0.4712], ["O", 0.9822, 0.3967, 0.5516], ["Ga", 0.4737, 0.1426, 0.7997], ["Ga", 0.2565, 0.7779, 0.9577], ["Ga", 0.6569, 0.9573, 0.5592], ["O", 0.7805, 0.1898, 0.7477], ["O", 0.858, 0.3586, 0.9941], ["Ga", 0.4126, 0.0909, 0.6765], ["O", 0.1069, 0.1233, 0.978], ["O", 0.1306, 0.2851, 0.5114], ["Sc", 0.7663, 0.5657, 0.8106], ["Sc", 0.3906, 0.6347, 0.7377], ["O", 0.4379, 0.4224, 0.5735], ["Sc", 0.9418, 0.2482, 0.5215], ["Ga", 0.6798, 0.2214, 0.5504], ["O", 0.2132, 0.4769, 0.9279], ["O", 0.0099, 0.3329, 0.9377], ["Ga", 0.3142, 0.713, 0.6399], ["O", 0.8688, 0.999, 0.7302], ["O", 0.1487, 0.7381, 0.5013], ["O", 0.4587, 0.6874, 0.6273], ["O", 0.674, 0.0944, 0.5822], ["O", 0.5961, 0.752, 0.908], ["O", 0.8956, 0.187, 0.5801], ["Sc", 0.7052, 0.0634, 0.7168], ["O", 0.6321, 0.3559, 0.7225], ["Ga", 0.9228, 0.2514, 0.8716], ["Sc", 0.2977, 0.3877, 0.6834], ["O", 0.9876, 0.0875, 0.5153], ["O", 0.8256, 0.0354, 0.8324], ["O", 0.3775, 0.4053, 0.8459], ["Sc", 0.4997, 0.8561, 0.6269], ["O", 0.4755, 0.5597, 0.9069], ["O", 0.0225, 0.6379, 0.5593], ["Ga", 0.8621, 0.3791, 0.9414], ["O", 0.1886, 0.8872, 0.817], ["O", 0.8967, 0.9408, 0.6247], ["O", 0.4252, 0.1643, 0.8509], ["O", 0.4157, 0.0042, 0.7917], ["Sc", 0.4338, 0.7183, 0.9028], ["Ga", 0.1099, 0.4303, 0.5234], ["O", 0.7953, 0.7032, 0.6132], ["O", 0.0258, 0.9287, 0.8936], ["O", 0.0315, 0.1104, 0.6746], ["O", 0.2102, 0.1406, 0.8138], ["O", 0.4077, 0.7672, 0.9598], ["Ga", 0.6973, 0.7891, 0.8707], ["O", 0.1203, 0.6705, 0.7758], ["O", 0.4964, 0.2983, 0.9213], ["O", 0.3051, 0.7265, 0.6947], ["O", 0.7862, 0.5637, 0.5507], ["O", 0.8939, 0.4786, 0.6207], ["O", 0.8851, 0.7425, 0.5001], ["O", 0.3812, 0.4024, 0.9724], ["O", 0.3972, 0.7663, 0.8443], ["Sc", 0.2284, 0.7506, 0.8502], ["Ga", 0.7231, 0.153, 0.9251], ["O", 0.3242, 0.8638, 0.634], ["Sc", 0.4812, 0.8577, 0.8094], ["Sc", 0.8389, 0.2948, 0.6185], ["Sc", 0.6638, 0.5221, 0.7326], ["O", 0.4149, 0.4602, 0.6482], ["Ga", 0.0133, 0.672, 0.5051], ["O", 0.3882, 0.2519, 0.693], ["Ga", 0.1222, 0.3753, 0.9042], ["Sc", 0.4307, 0.3371, 0.5242], ["O", 0.5836, 0.8207, 0.6741], ["O", 0.519, 0.2228, 0.619], ["O", 0.1308, 0.9038, 0.6614], ["O", 0.4873, 0.0273, 0.6324], ["Ga", 0.5262, 0.8701, 0.7196], ["Sc", 0.8888, 0.6477, 0.7229], ["O", 0.6713, 0.6859, 0.5043], ["Sc", 0.1035, 0.0178, 0.8437], ["O", 0.958, 0.7275, 0.9436], ["O", 0.7308, 0.2291, 0.6596], ["Sc", 0.638, 0.5893, 0.9191], ["O", 0.5245, 0.5846, 0.7098], ["O", 0.6251, 0.6149, 0.977], ["O", 0.5369, 0.2165, 0.534], ["O", 0.7735, 0.224, 0.5098], ["O", 0.2693, 0.1025, 0.6529], ["Ga", 0.692, 0.5302, 0.5079], ["O", 0.1532, 0.3103, 0.7055], ["O", 0.6646, 0.915, 0.7442], ["O", 0.8426, 0.2725, 0.8245], ["O", 0.1799, 0.8874, 0.7401], ["O", 0.0269, 0.9938, 0.7911], ["Ga", 0.1439, 0.5455, 0.7446], ["O", 0.3665, 0.8852, 0.479], ["O", 0.5587, 0.4578, 0.502], ["O", 0.462, 0.2791, 0.7744], ["O", 0.0255, 0.3596, 0.8593], ["O", 0.8328, 0.8466, 0.8804], ["Sc", 0.0467, 0.4181, 0.6693], ["Ga", 0.0565, 0.6142, 0.823], ["Sc", 0.9059, 0.1009, 0.7794], ["O", 0.7189, 0.6425, 0.8577], ["O", 0.64, 0.8467, 0.5959], ["O", 0.2714, 0.5196, 0.7183], ["O", 0.9884, 0.1182, 0.8756], ["Ga", 0.6775, 0.0375, 0.8366], ["O", 0.1909, 0.4032, 0.6378], ["Ga", 0.4941, 0.4174, 0.8097], ["Sc", 0.2123, 0.9837, 0.6153], ["Sc", 0.1877, 0.1259, 0.5356], ["O", 0.8398, 0.789, 0.6924], ["O", 0.3278, 0.7698, 0.5541], ["Sc", 0.7584, 0.8517, 0.6419], ["O", 0.2333, 0.6222, 0.6112], ["O", 0.7061, 0.0085, 0.6625], ["O", 0.5475, 0.1207, 0.7085], ["O", 0.8091, 0.2695, 0.9078], ["O", 0.1874, 0.0991, 0.4764], ["Sc", 0.2573, 0.003, 0.7719], ["O", 0.6244, 0.8937, 0.8383], ["Ga", 0.63, 0.1214, 0.6358], ["O", 0.9338, 0.5383, 0.8126], ["O", 0.0961, 0.042, 0.5806], ["Sc", 0.3713, 0.4184, 0.9128], ["O", 0.9342, 0.3086, 0.4663], ["O", 0.7886, 0.5462, 0.6916], ["Sc", 0.7055, 0.2976, 0.7921], ["Sc", 0.1199, 0.0266, 0.9313], ["O", 0.2257, 0.5028, 0.5457], ["O", 0.3262, 0.2187, 0.5492], ["O", 0.8184, 0.4047, 0.7633], ["O", 0.3055, 0.0097, 0.5619], ["Sc", 0.2031, 0.6692, 0.5542], ["Ga", 0.1633, 0.161, 0.6869], ["Ga", 0.3774, 0.8963, 0.5339], ["O", 0.2611, 0.7511, 0.9045], ["O", 0.0107, 0.2332, 0.7738], ["Ga", 0.8121, 0.8602, 0.7403], ["O", 0.4668, 0.7795, 0.758], ["O", 0.6357, 0.5125, 0.6342], ["O", 0.6372, 0.1186, 0.8817], ["O", 0.2177, 0.0543, 0.8865], ["O", 0.3962, 0.5291, 0.7848], ["Ga", 0.5402, 0.2366, 0.8762], ["O", 0.7801, 0.4701, 0.4698], ["O", 0.6284, 0.4786, 0.7908], ["O", 0.6447, 0.1561, 0.9707]]}, "definitions": "The barrier for holes is the channel's valence edge less the insulator's, and that for electrons is the insulator's conduction edge less the channel's. By our own rule, the glass's valence edge passes over one filled level for every 20 anions, which in oxides usually puts it 0.2 to 0.7 eV under the highest, and with nitrogen can put it further. Its conduction edge passes over up to as many empty levels that are spread over fewer than ten atoms.", "run_times": ["r²SCAN and HSE06 on the channel's crystal in our DFT code (8 atoms): 52 s on 16 vCPUs (AMD EPYC).", "melt, quench and vibrations of the glass with PET-MAD, 6 runs (115 atoms): 1,742 to 2,979 s each on 4 vCPUs (AMD EPYC, Intel Xeon).", "r²SCAN relaxation of the glass in our DFT code, 6 runs (115 atoms): 110 to 466 s each on 16 vCPUs (AMD EPYC, Intel Xeon).", "levels of the glass in our DFT code, once with HSE06 and twice with dielectric-dependent PBE0, 6 runs (115 atoms): 327 to 579 s each on 16 vCPUs (AMD EPYC).", "melt and quench of the insulator on the channel with PET-MAD, 10 runs (270 atoms): 795 to 1,734 s each on 16 vCPUs (AMD EPYC, Intel Xeon).", "r²SCAN relaxation of the stack in our DFT code, 10 runs (270 atoms): 288 to 1,091 s each on 16 vCPUs (AMD EPYC, Intel Xeon)."]}